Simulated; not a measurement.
{"formula": "BaEr2Se4", "space_group": "Pnma", "property": "band gap", "method": {"name": "HSE06, without phonons or spin–orbit coupling", "program": "our DFT code", "known_error": "In our tests on six semiconductors with 4f electrons in the core, HSE06's gap was narrower than the measured one, mostly an edge of absorption, by 0.35 eV on average and by up to 0.6."}, "notes": ["Real 4f levels can lie within the gap, and absorb light below it.", "The remaining notes are on the crystal's structure and ground state.", "Er is calculated as trivalent, with its 4f electrons held in the core, so their moment and levels are left out. Its PAW file is pslibrary's, regenerated with an added f projector that was set by agreement with VASP."], "structure": {"cell": {"a": 12.664, "b": 4.136, "c": 14.964}, "sites": [["Ba", "4c", 0.2403, 0.25, 0.1653], ["Er", "4c", 0.0633, 0.25, 0.3914], ["Er", "4c", 0.0796, 0.25, 0.9006], ["Se", "4c", 0.0855, 0.25, 0.5766], ["Se", "4c", 0.294, 0.25, 0.8398], ["Se", "4c", 0.3749, 0.25, 0.5252], ["Se", "4c", 0.4754, 0.25, 0.2832]], "relaxed_in": "r²SCAN+rVV10", "starting_structure": "a measured one from the Crystallography Open Database"}, "values": {"band_gap_eV": 2.1, "gap_type": "direct", "valence_top_at": "Γ", "conduction_bottom_at": "Γ", "least_direct_gap_eV": 2.1}, "ground_state": {"method": "r²SCAN+rVV10", "program": "our DFT code", "energy_above_hull_meV_per_atom": 0, "band_gap_eV": 1.67, "magnetic_order_without_4f_moments": "none"}, "run_times": {"this_property": ["Our DFT code, HSE06 single point with band energies (28 atoms, 12 k-points, bands at 2 k-points): 9.3 min on 32 vCPUs (AMD EPYC)."]}}